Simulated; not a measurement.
{"formula": "Cu2Sc2O5", "space_group": "Pna2_1", "property": "piezoelectric response", "method": {"name": "r²SCAN, from the Berry phases and stresses of strained cells, the Born charges and the vibrations at Γ, at 0 K, with those charges from Berry phases, and with the electronic permittivity in HSE06, in its magnetic order", "program": "dft", "known_error": "In our tests of r²SCAN on three crystals like wurtzite, d₃₃ was 2 to 20% from the measured one, and a soft crystal's coefficients, or those whose electrons' and atoms' parts largely cancel, can be much further off; none of those tests was on a magnet."}, "notes": ["Perturbation theory here doesn't take r²SCAN with spin, so the electronic permittivity, on which k² and g rest in part, is HSE06's. In our tests HSE06's electronic permittivity was 5% below the measured one in MnO, and 7 to 25% below PBEsol+U's in four oxides.", "The coefficients are the independent ones of one domain, in Voigt's notation, with x along a and y in the plane of a and b. e is for a held strain, and d for a free crystal.", "The remaining notes are on the crystal's structure and ground state.", "r²SCAN can choose the wrong magnetic order, or give one to a crystal that really has none."], "caution": "Some of these results are doubtful; see the notes after them.", "values": {"largest_longitudinal_e_C_per_m2": 0.07, "largest_longitudinal_d_pC_per_N": 0.2, "largest_shear_d_pC_per_N": 0.4, "size_of_hydrostatic_d_pC_per_N": 0.5, "largest_longitudinal_g_mV_m_per_N": 1.7, "largest_thickness_coupling_k2_percent": 0.0, "largest_shear_thickness_coupling_k2_percent": 0.0, "largest_clamped_film_e31f_C_per_m2": 0.11, "largest_harvesting_figure_GPa": 0.1, "e_C_per_m2": {"e15": -0.01, "e24": 0.0, "e31": -0.13, "e32": -0.06, "e33": -0.05}, "d_pC_per_N": {"d15": -0.1, "d24": 0.0, "d31": -0.5, "d32": -0.1, "d33": 0.1}, "elastic_constants_GPa": {"C11": 276, "C12": 85.7, "C13": 124, "C22": 241, "C23": 97.7, "C33": 284, "C44": 64.9, "C55": 83.4, "C66": 40.1}}, "structure": {"cell": {"a": 10.438, "b": 3.217, "c": 12.016}, "sites": [["Cu", "4a", 0.0095, 0.1559, 0], ["Cu", "4a", 0.2398, 0.3513, 0.1098], ["Sc", "4a", 0.0397, 0.2828, 0.7202], ["Sc", "4a", 0.2105, 0.2831, 0.3901], ["O", "4a", 0.0682, 0.2161, 0.1546], ["O", "4a", 0.0799, 0.7736, 0.3574], ["O", "4a", 0.1247, 0.2101, 0.5549], ["O", "4a", 0.1703, 0.7855, 0.7523], ["O", "4a", 0.1812, 0.2895, 0.9549]], "relaxed_in": "r²SCAN", "starting_structure": "a measured one from the Crystallography Open Database"}, "ground_state": {"method": "r²SCAN", "program": "dft", "energy_above_hull_meV_per_atom": 40, "magnetic_order": "antiferromagnetic"}, "notes_on_the_results": {"notes": ["The longitudinal e is largest in size along (x, y, z) = (0.69, 0.00, 0.73), at −0.07 C/m². Of that, 0.00 comes from the electrons with the atoms held, and −0.07 from the atoms' shifts, to which the vibration at 86 cm⁻¹ (62% Cu, 19% O and 19% Sc, by kinetic energy) gives −0.12.", "A plate's most nearly longitudinal thickness vibration has a coupling k² of under 0.1%, however the plate is cut. A shear thickness vibration's k² is under 0.1% in any cut.", "In a film that its substrate holds in the plane, the transverse coefficient e₃₁,f, which is the charge on its faces for a stretch in the plane, is up to 0.11 C/m² in size, with the film's normal along c. With that normal, e₃₁,f is −0.11 C/m² for a stretch along (x, y, z) = (1.00, 0.00, 0.00), against −0.04 for one across that. Of the −0.11, −0.01 comes from the electrons with the atoms held, and −0.10 from the atoms' shifts, to which the vibration at 86 cm⁻¹ (62% Cu, 19% O and 19% Sc, by kinetic energy) gives −0.25. The harvesting figure e₃₁,f²/ε is up to 0.1 GPa, with the normal along c, where the film's relative permittivity is 14.9.", "In size, the largest longitudinal d is 0.2 pC/N, along (x, y, z) = (0.84, 0.00, 0.55). The largest voltage coefficient g of a plate with electrodes on its faces, which is d over the free crystal's permittivity, both along its normal, is 1.7 mV m/N, along (x, y, z) = (0.85, 0.00, 0.53). The largest shear coefficient of any cut is 0.4 pC/N in size, with the field along (x, y, z) = (0.56, 0.00, 0.83), and the shear in a plane that contains the field. The hydrostatic coefficient, which is the polarisation that an equal pressure on all sides gives, is 0.5 pC/N in size. For a field along the polar axis, in whichever sense gives the larger result, the least of the three principal strain coefficients is −0.1 pC/N. That is no further from zero than its error of 0.8 pC/N, so its sign isn't settled.", "For comparison, the crystal was relaxed again and calculated wholly in PBEsol, with a U of 7 eV on Cu. Its volume there is 0.8% smaller. That gives a largest longitudinal e of 0.08 C/m² and d of 0.2 pC/N. That relaxation, and any run in PBEsol with phonons or Berry phases, count in this record's times, but not in its values.", "The remaining notes are on the crystal's structure and ground state.", "Without a U, the gap in r²SCAN of a compound with moments on an open d shell can be several times too narrow."]}, "run_times": {"this_property": ["r²SCAN finite-difference Γ-point phonons with their ground state (36 atoms, 56 k-points, spin-polarised): 1.7 h on 16 vCPUs (AMD EPYC).", "r²SCAN single point with Berry-phase polarisation, 62 runs (36 atoms, spin-polarised): from 5.4 min (120 k-points) to 15 min (144 k-points) on 16 vCPUs (AMD EPYC), summing to 9.3 h.", "HSE06 single point (36 atoms, 24 k-points, spin-polarised): 2.5 min on 16 vCPUs (AMD EPYC).", "HSE06 DFPT permittivity and Born charges with their ground state (36 atoms, 24 k-points, spin-polarised): 52 min on 32 vCPUs (AMD EPYC).", "PBEsol+U single point, 2 runs (36 atoms, 24 k-points, spin-polarised): 38 to 43 s each on 4 vCPUs (AMD EPYC).", "PBEsol+U single point (36 atoms, 108 k-points, spin-polarised): 39 s on 16 vCPUs (AMD EPYC).", "PBEsol+U search for the lowest filling of the orbitals (36 atoms, 6 k-points, spin-polarised, light settings): 40 s on 4 vCPUs (AMD EPYC).", "PBEsol+U relaxation (36 atoms, 24 k-points, spin-polarised, 5 steps): 31 s on 16 vCPUs (AMD EPYC).", "PBEsol+U single point with band energies, 3 runs (36 atoms, 108 k-points, spin-polarised): from 44 s (bands at 10 k-points) to 89 s (bands at 73 k-points) on 16 vCPUs (AMD EPYC), summing to 3.5 min.", "PBEsol+U DFPT Γ-point phonons, permittivity and Born charges with their ground state (36 atoms, 40 k-points, 160-point k-mesh for the field's response in a reduced basis, spin-polarised): 80 min on 32 vCPUs (AMD EPYC).", "PBEsol+U single point with Berry-phase polarisation, 7 runs (36 atoms, 120 k-points, spin-polarised): 5.2 to 9.3 min each on 16 vCPUs (AMD EPYC), summing to 52 min.", "Together these used 263 vCPU-hours."]}}